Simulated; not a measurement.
{"formula": "La4RhIrSe2", "space_group": "P2/m", "property": "Mössbauer parameters", "of": {"nucleus": "193Ir"}, "method": {"name": "r²SCAN+rVV10", "program": "dft", "known_error": "These runs use's own PAW data, which differ from the ground state's."}, "notes": ["Spin–orbit coupling is left out, which can move the gradients at and beside Ir. In our tests it moved some heavy elements' by next to nothing, and Bi's in Bi₂Se₃ by over half."], "structure": {"cell": {"a": 7.217, "b": 4.164, "c": 7.676, "beta": 108.14}, "sites": [["La", "2m", 0.2588, 0, 0.7748], ["La", "2n", 0.2434, 0.5, 0.2253], ["Rh", "1a", 0, 0, 0], ["Ir", "1e", 0.5, 0.5, 0], ["Se", "1f", 0, 0.5, 0.5], ["Se", "1g", 0.5, 0, 0.5]], "relaxed_in": "r²SCAN+rVV10", "starting_structure": "a calculated one from the Alexandria database"}, "values": {"sites": {"Ir": {"isomer_shift_mm_per_s": 3.85, "quadrupole_splitting_mm_per_s": -1.92, "Vzz_1e21_V_per_m2": -12.4, "asymmetry": 0.21, "Vzz_axis": "at 60° to its shortest bond (to La)"}}}, "ground_state": {"method": "r²SCAN+rVV10", "program": "dft", "energy_above_hull_meV_per_atom": 55, "magnetic_order": "none"}, "notes_on_the_results": {"notes": ["The parameters are for atoms at rest. Velocities are for the γ ray of 73 keV. The splitting has the sign of eQVzz, for the ground level's tabulated quadrupole moment Q of +751 mb (Stone, IAEA, INDC(NDS)-0833, 2021).", "By Löwdin's projections in the DFT code, Ir's d orbitals hold 8.21 electrons, and dxy + dx²−y² − (dxz + dyz)/2 − dz² is 0.00, with z along the axis of Vzz. These counts move charge from anions to cations, so they compare only between sites with like neighbours, and to about 0.03 electron. A positive imbalance makes Vzz more positive, but uneven p orbitals, which aren't counted, often outweigh it.", "The isomer shift is against Ir metal, from the density at the nucleus by a straight line that is fitted to the measured shifts of 7 sites. So few sites make the known error itself unsure, and five of them are complex ions, which we calculated in salts of our own choice."]}, "run_times": {"this_property": ["r²SCAN+rVV10 single point with electric field gradients (8 atoms, 1,760 k-points): 58 s on 16 vCPUs (Intel Xeon).", "r²SCAN+rVV10 single point with electric field gradients on a coarser k-mesh as a check (8 atoms, 864 k-points): 48 s on 4 vCPUs (Intel Xeon).", "r²SCAN+rVV10 single point (8 atoms, 384 k-points): 29 s on 16 vCPUs (AMD EPYC).", "Together these used 26 vCPU-minutes."]}}